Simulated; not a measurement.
{"layers_of": "I", "formula": "I", "series": "Only the coverage changes.", "face": "RuAl(100)", "about": "Part of a network of reactions for the thermal atomic layer deposition of RuAl on itself. The slab was cut from the crystal at rev-vdW-DF2's lattice (a = 2.993 Å), and is 8.8 Å thick, with its lowest 57% of atoms held and Al outermost. In rev-vdW-DF2 it had the lowest surface energy of 8 endings of 5 low-index faces that aren't polar, each in its smallest cell, at chemical potentials midway between those of the film's equilibria with its two neighbouring solids. In rev-vdW-DF2's tests of this slab with Cl, CO and an adatom, a finer k-mesh than the energies' moved an energy of adsorption by up to 0.02 eV (0.9%), a wider cell (where the site was the same) by 0.02 eV (0.9%), and more held layers by 0.02 eV (1.2%), where the percentages are of those energies' mean size.", "method": "Plane-wave PAW DFT in our DFT code. rev-vdW-DF2 made the structures and vibrations, from starts that learned potentials proposed, and r²SCAN+rVV10, optB88-vdW and RPBE are single points on those structures. optB88-vdW is close kin to rev-vdW-DF2, so their agreement shows little. RPBE has no dispersion, so it binds large fragments too weakly, to the slab and to each other. A star marks what is adsorbed. Energies are electronic, with no zero-point energy unless they say so. PET-MAD ran with D3 dispersion. The slab is Al48Ru36, with its lowest 48 atoms held, in a cell of 1.07 nm² by 25 Å, with a dipole correction. Its k-mesh is 2×2 shifted for structures and 3×3 for energies, which are extrapolated from a Gaussian smearing of 0.2 eV. Each energy had a search for lower electronic states. rev-vdW-DF2's also tested for a magnet, and the other methods have spin only where it found one. Each layer is the lowest that was found with every copy whole and touching the slab, and with no atom of the slab over about 1.8 Å from its site. It has to repeat with the cell, so an order that doesn't fit is missed. Copies may not come within bonding distance, of about 1.25 single bonds, except by metal, Si or B atoms, or as bare P. Nothing here tests a layer against breaking up, or against a compound of the film.", "known_errors": ["Against 9 binding energies of H, O and small molecules on Ru, Rh and Ir, derived from measurements, the mean absolute error was 0.33 eV (29% of the mean size) in rev-vdW-DF2, 0.49 (43%) in r²SCAN+rVV10, 0.33 (29%) in optB88-vdW and 0.29 (25%) in RPBE. In rev-vdW-DF2, all of them were too strong. RPBE's error is mostly that of NH₃ and two alkanes, which it binds too weakly or not at all. In rev-vdW-DF2, 7 differences between them of over 0.2 eV (0.61 on average) were 25% off, and 100% had the right sign. So rev-vdW-DF2 missed our pass mark (0.2 eV and 25%, with differences under 50% off and 85% right in sign). Trends between faces are barely tested. No measured case had a halogen, a precursor or a large ligand, or was on Mo or a compound.", "Against the 7 densest layers seen in vacuum on Ru and Rh, the mean absolute error was 0.10 of a layer (17% of the mean size) in rev-vdW-DF2, 0.14 (23%) in r²SCAN+rVV10, 0.10 (17%) in optB88-vdW and 0.08 (14%) in RPBE. Ours end where one more molecule binds by under 30 kT, partly at assumed temperatures, and Cl's and Br's were 56% and 31% too dense in rev-vdW-DF2, though slow sticking may limit the measured ones. Against 2 measured falls of binding with coverage on Ru, the mean absolute error was 0.18 eV (41% of the mean size) in rev-vdW-DF2, 0.15 (34%) in r²SCAN+rVV10, 0.18 (40%) in optB88-vdW and 0.07 (16%) in RPBE. So rev-vdW-DF2 met our pass mark (20% in the layers, and 0.2 eV and 50% in the falls). No measured case was of a large ligand, or on Mo or a compound.", "For 42 random fragments and faces, a search twice as long from another seed differed by 0.010 eV a copy on average over 216 counts (4% of their mean change with coverage), and 0.24 at worst, where no atom of the slab had moved by over 0.8 Å. Where one had, it was 0.037 eV a copy on average over 69 counts (11% of their mean change with coverage), and 0.23 at worst.", "In 54 random cases with no spin in the narrower cells, VASP's r²SCAN+rVV10 gave the changes in a copy's mean energy with coverage within 0.011 eV of this program's on average (2.4% of their mean size), and 0.05 eV at worst."], "search": "At each count the learned potential PET-MAD began 64 to 80 relaxations, of ordered and random arrangements and of changes to the lowest. Another learned potential also ranked the lowest, with short anneals. DFT relaxed up to 4 of each count, and a lower one may exist.", "reaction": "½ I2(g) → I*", "how_to_read": "A further copy's energy is the mean for those added since the row before. Structures have z from the clean slab's highest atom. Only the last listed copy vibrates, with everything else still, and it needn't be a typical one.", "clean_face_in_rev-vdW-DF2": {"sides_Å": [[10.79, 0.0], [-4.15, 9.96]], "repeats_of_its_smallest_cell": 12, "work_function_eV": 3.36, "highest_atoms_Å": "Ru 2.91 7.06 -1.26; Ru 5.40 5.40 -1.26; Ru 7.89 3.74 -1.26; Ru -1.25 6.23 -1.26; Ru 1.25 4.57 -1.26; Ru 3.74 2.91 -1.26; Ru 6.23 1.25 -1.26; Ru 4.57 9.55 -1.26; Ru -0.42 2.08 -1.26; Ru 2.08 0.42 -1.26; Ru 0.42 8.72 -1.26; Ru 7.06 7.89 -1.26; Al 2.49 9.13 0.00; Al 4.98 7.47 0.00; Al 7.47 5.81 0.00; Al -1.66 8.30 0.00; Al 0.83 6.64 0.00; Al 3.32 4.98 0.00; Al 5.81 3.32 0.00; Al 8.30 1.66 0.00; Al -0.83 4.15 0.00; Al 1.66 2.49 0.00; Al 4.15 0.83 0.00; Al 0.00 0.00 0.00"}, "layers": [{"copies": 1, "per_nm²": 0.9, "each_further_copy_eV": {"rev-vdW-DF2": -1.99, "r²SCAN+rVV10": -2.06, "optB88-vdW": -2.06, "RPBE": -1.76, "range": "0.30 eV, 15% of their mean size (0.07 eV without RPBE)", "signs": "agree"}, "in_rev-vdW-DF2": {"copies_by_their_bonds": {"I to 1 Al": 1}, "bonds_to_the_slab_Å": {"I–Al": "2.65"}, "mean_bader_charge_e": -0.78, "work_function_eV": 4.23, "largest_move_of_a_slab_atom_Å": 0.2, "the_last_copy's_wavenumbers_cm-1": "19 19 114", "structure_Å": "I 5.81 3.32 2.84"}}, {"copies": 2, "per_nm²": 1.9, "each_further_copy_eV": {"rev-vdW-DF2": -1.95, "r²SCAN+rVV10": -2.0, "optB88-vdW": -1.98, "RPBE": -1.65, "range": "0.35 eV, 18% of their mean size (0.05 eV without RPBE)", "signs": "agree"}, "mean_of_all_copies_eV": {"rev-vdW-DF2": -1.97, "r²SCAN+rVV10": -2.03, "optB88-vdW": -2.02, "RPBE": -1.71}, "in_rev-vdW-DF2": {"copies_by_their_bonds": {"I to 2 Al": 2}, "bonds_to_the_slab_Å": {"I–Al": "2.87 to 2.88"}, "to_the_nearest_other_copy_Å": "5.99", "mean_bader_charge_e": -0.74, "work_function_eV": 4.36, "largest_move_of_a_slab_atom_Å": 0.13, "the_last_copy's_wavenumbers_cm-1": "30 33 98", "structure_Å": "I 4.15 6.23 2.61; I 0.83 1.25 2.61"}}, {"copies": 3, "per_nm²": 2.8, "each_further_copy_eV": {"rev-vdW-DF2": -1.94, "r²SCAN+rVV10": -2.01, "optB88-vdW": -1.98, "RPBE": -1.63, "range": "0.38 eV, 20% of their mean size (0.07 eV without RPBE)", "signs": "agree"}, "mean_of_all_copies_eV": {"rev-vdW-DF2": -1.96, "r²SCAN+rVV10": -2.02, "optB88-vdW": -2.01, "RPBE": -1.68}, "in_rev-vdW-DF2": {"copies_by_their_bonds": {"I to 2 Al": 3}, "bonds_to_the_slab_Å": {"I–Al": "2.86"}, "to_the_nearest_other_copy_Å": "5.98 to 5.99", "mean_bader_charge_e": -0.73, "work_function_eV": 4.62, "largest_move_of_a_slab_atom_Å": 0.13, "the_last_copy's_wavenumbers_cm-1": "33 33 101", "structure_Å": "I 2.90 1.66 2.59; I -2.08 4.98 2.59; I 3.73 8.30 2.59"}}, {"copies": 4, "per_nm²": 3.7, "each_further_copy_eV": {"rev-vdW-DF2": -1.91, "r²SCAN+rVV10": -1.96, "optB88-vdW": -1.95, "RPBE": -1.5, "range": "0.46 eV, 25% of their mean size (0.05 eV without RPBE)", "signs": "agree"}, "mean_of_all_copies_eV": {"rev-vdW-DF2": -1.95, "r²SCAN+rVV10": -2.0, "optB88-vdW": -1.99, "RPBE": -1.64}, "in_rev-vdW-DF2": {"copies_by_their_bonds": {"I to 2 Al": 4}, "bonds_to_the_slab_Å": {"I–Al": "2.83 to 2.85"}, "to_the_nearest_other_copy_Å": "4.70", "mean_bader_charge_e": -0.72, "work_function_eV": 4.81, "largest_move_of_a_slab_atom_Å": 0.17, "the_last_copy's_wavenumbers_cm-1": "33 38 103", "structure_Å": "I 4.14 6.22 2.60; I 0.82 1.24 2.60; I 8.65 4.89 2.54; I 1.19 9.87 2.54"}}, {"copies": 5, "per_nm²": 4.7, "each_further_copy_eV": {"rev-vdW-DF2": -1.67, "r²SCAN+rVV10": -1.74, "optB88-vdW": -1.7, "RPBE": -1.11, "range": "0.63 eV, 41% of their mean size (0.07 eV without RPBE)", "signs": "agree"}, "mean_of_all_copies_eV": {"rev-vdW-DF2": -1.89, "r²SCAN+rVV10": -1.95, "optB88-vdW": -1.93, "RPBE": -1.53}, "in_rev-vdW-DF2": {"copies_by_their_bonds": {"I to 2 Al": 5}, "bonds_to_the_slab_Å": {"I–Al": "2.80 to 2.87"}, "to_the_nearest_other_copy_Å": "3.90 to 4.36", "mean_bader_charge_e": -0.7, "work_function_eV": 4.91, "largest_move_of_a_slab_atom_Å": 0.16, "the_last_copy's_wavenumbers_cm-1": "40 42 105", "structure_Å": "I -3.10 8.72 2.51; I 7.47 0.48 2.58; I 4.23 6.17 2.51; I 3.21 2.00 2.51; I -0.06 5.37 2.58"}}, {"copies": 6, "per_nm²": 5.6, "each_further_copy_eV": {"rev-vdW-DF2": -1.52, "r²SCAN+rVV10": -1.59, "optB88-vdW": -1.54, "RPBE": -0.89, "range": "0.70 eV, 51% of their mean size (0.07 eV without RPBE)", "signs": "agree"}, "mean_of_all_copies_eV": {"rev-vdW-DF2": -1.83, "r²SCAN+rVV10": -1.89, "optB88-vdW": -1.87, "RPBE": -1.42}, "in_rev-vdW-DF2": {"copies_by_their_bonds": {"I to 2 Al": 6}, "bonds_to_the_slab_Å": {"I–Al": "2.81 to 2.83"}, "to_the_nearest_other_copy_Å": "3.73 to 3.98", "mean_bader_charge_e": -0.69, "work_function_eV": 4.94, "largest_move_of_a_slab_atom_Å": 0.15, "the_last_copy's_wavenumbers_cm-1": "58 68 106", "structure_Å": "I -3.15 8.76 2.51; I 7.47 0.41 2.56; I 3.85 6.43 2.45; I 3.15 2.03 2.51; I 0.00 5.40 2.56; I 6.95 4.36 2.45"}}, {"copies": 7, "per_nm²": 6.5, "each_further_copy_eV": {"rev-vdW-DF2": -1.31, "r²SCAN+rVV10": -1.34, "optB88-vdW": -1.36, "RPBE": -0.66, "range": "0.70 eV, 60% of their mean size (0.05 eV without RPBE)", "signs": "agree"}, "mean_of_all_copies_eV": {"rev-vdW-DF2": -1.76, "r²SCAN+rVV10": -1.81, "optB88-vdW": -1.8, "RPBE": -1.32}, "in_rev-vdW-DF2": {"copies_by_their_bonds": {"I to 2 Al": 5, "I to 1 Al": 2}, "bonds_to_the_slab_Å": {"I–Al": "2.62 to 2.91"}, "to_the_nearest_other_copy_Å": "3.78 to 3.98", "mean_bader_charge_e": -0.67, "work_function_eV": 5.18, "largest_move_of_a_slab_atom_Å": 0.18, "the_last_copy_is_bonded": "I to 2 Al", "the_last_copy's_wavenumbers_cm-1": "46 63 114", "structure_Å": "I 3.30 0.85 2.66; I -2.27 6.69 2.49; I 9.74 -0.88 2.49; I 1.66 7.88 2.48; I 7.18 2.35 2.50; I 4.17 4.96 2.66; I 0.30 3.46 2.50"}}, {"copies": 8, "per_nm²": 7.4, "each_further_copy_eV": {"rev-vdW-DF2": -0.06, "r²SCAN+rVV10": -0.05, "optB88-vdW": -0.1, "RPBE": 0.68, "range": "0.78 eV, 351% of their mean size (0.05 eV without RPBE)", "signs": "differ, but only by RPBE's"}, "mean_of_all_copies_eV": {"rev-vdW-DF2": -1.54, "r²SCAN+rVV10": -1.59, "optB88-vdW": -1.58, "RPBE": -1.07}, "in_rev-vdW-DF2": {"copies_by_their_bonds": {"I to 1 Al": 4, "I to 2 Al": 4}, "bonds_to_the_slab_Å": {"I–Al": "2.58 to 2.85"}, "to_the_nearest_other_copy_Å": "3.67", "mean_bader_charge_e": -0.65, "work_function_eV": 5.35, "largest_move_of_a_slab_atom_Å": 0.22, "the_last_copy_is_bonded": "I to 1 Al", "the_last_copy's_wavenumbers_cm-1": "53 83 114", "structure_Å": "I 3.03 5.17 2.78; I 10.50 0.19 2.78; I -0.63 7.61 2.43; I 6.84 2.63 2.43; I 3.12 1.52 2.43; I 6.44 6.50 2.43; I -0.54 3.96 2.78; I 2.78 8.94 2.78"}}, {"copies": 9, "per_nm²": 8.4, "each_further_copy_eV": {"rev-vdW-DF2": -0.09, "r²SCAN+rVV10": 0.0, "optB88-vdW": -0.07, "RPBE": 0.74, "range": "0.83 eV, 369% of their mean size (0.09 eV without RPBE)", "signs": "differ, but only by RPBE's"}, "mean_of_all_copies_eV": {"rev-vdW-DF2": -1.38, "r²SCAN+rVV10": -1.42, "optB88-vdW": -1.41, "RPBE": -0.87}, "in_rev-vdW-DF2": {"copies_by_their_bonds": {"I to 1 Al": 6, "I to 2 Al": 3}, "bonds_to_the_slab_Å": {"I–Al": "2.62 to 2.70"}, "to_the_nearest_other_copy_Å": "3.60 to 3.61", "mean_bader_charge_e": -0.58, "work_function_eV": 5.26, "largest_move_of_a_slab_atom_Å": 0.2, "the_last_copy_is_bonded": "I to 1 Al", "the_last_copy's_wavenumbers_cm-1": "64 90 102", "structure_Å": "I 8.04 1.27 2.78; I -1.92 7.91 2.78; I 6.64 4.56 2.35; I 1.66 7.88 2.35; I 0.83 1.24 2.35; I 3.06 4.59 2.78; I 4.41 1.22 2.78; I -0.57 4.54 2.78; I 5.24 7.86 2.78"}}], "denser_layers": "With 10 copies PET-MAD's relaxations left no such layer: two copies came within bonding distance (64 starts). DFT didn't try that count. So the last row is where the search ended, and a real layer may saturate before or after it.", "whether_the_methods_agree_on_further_copies": {"margin_eV": 0.05, "on_each_member's_sign": {"agree": 7, "disagree": 2}, "on_each_pair's_order": {"agree": 30, "disagree": 0, "too_close_to_tell": 6}}, "run_times": ["a search for a fragment's layers with the learned potential PET-MAD (96 atoms): 1,724 s on 16 vCPUs (AMD EPYC).", "anneals by molecular dynamics, and relaxations with a learned potential, and not DFT, 9 runs (85 to 93 atoms): 27 to 91 s each on one shared H100.", "relaxations with a learned potential, and not DFT, 9 runs (85 to 93 atoms): 1 to 2 s each on one shared H100.", "rev-vdW-DF2 relaxation of a slab in our DFT code, 36 runs (84 to 93 atoms): 28 to 133 s each on 16 vCPUs (AMD EPYC).", "rev-vdW-DF2 single point on a slab in our DFT code, with a search for lower electronic states, 11 runs (84 to 93 atoms): 19 to 394 s each on 16 vCPUs (AMD EPYC).", "r²SCAN+rVV10 single point on a slab in our DFT code, with a search for lower electronic states, 10 runs (84 to 93 atoms): 89 to 241 s each on 16 vCPUs (AMD EPYC).", "optB88-vdW single point on a slab in our DFT code, with a search for lower electronic states, 10 runs (84 to 93 atoms): 42 to 64 s each on 16 vCPUs (AMD EPYC).", "RPBE single point on a slab in our DFT code, with a search for lower electronic states, 10 runs (84 to 93 atoms): 21 to 57 s each on 16 vCPUs (AMD EPYC).", "rev-vdW-DF2 force constants of an adsorbate by finite differences in our DFT code, 9 runs (85 to 93 atoms): 73 to 114 s each on 16 vCPUs (AMD EPYC)."]}